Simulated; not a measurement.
{"formula": "Ca3Al3NbSi2O14", "space_group": "P321", "property": "point defect", "of": {"defect": "W on Nb's site"}, "method": {"name": "HSE06 supercell at one k-point, with the atoms held where r²SCAN left them after a search in PBEsol, and corrected for its size", "program": "VASP 6.6.1, with our DFT code for the band gap and the permittivities, and pydefect 0.10.1 for the correction"}, "notes": ["Charges from +1 to −1 were calculated, in a supercell of 69 atoms whose images lie 9.4 Å apart. There, at one mean-value k-point, away from Γ, VASP relaxed ten defect structures with PBEsol, and then, with r²SCAN, the best at each charge that the defect held. A relaxation stops, often at its first step in the second functional, once it is predicted to gain under 4 meV more in the first or 8 meV in the second, and that gain is counted. One that runs out of steps may have up to 50 meV left. The size correction (after Kumagai and Oba) uses a static permittivity of 14.0 to 17.0 by axis.", "Where W has a partly filled d or f shell, its levels are less sure, since its structures and spins come from semilocal functionals, and a hybrid too can misplace such a shell.", "Each charge's spin was chosen at a k-point that splits degenerate levels, and in PBEsol unless another came close there, so a higher one may be the true one. Only the nearest neighbours are listed, so longer bonds may be left out.", "The remaining notes are on the crystal's structure and ground state.", "In a wide-gap oxide of Ti, V, Nb, Ta, Mo or W, the gap in r²SCAN is typically 0 to 15% below the measured edge of absorption, by our tests."], "caution": "Some of these results are doubtful; see the notes after them.", "values": {"host_band_gap_eV": 5.59, "stable_charges": [1, 0, -1], "transition_levels": [{"charges": "+1/0", "above_valence_band_eV": 3.89, "below_conduction_band_eV": 1.7}, {"charges": "0/-1", "above_valence_band_eV": 4.84, "below_conduction_band_eV": 0.75}]}, "structure": {"cell": {"a": 8.011, "c": 4.911}, "sites": [["Ca", "3e", 0.4232, 0, 0], ["Al", "3f", 0.7435, 0, 0.5], ["Nb", "1a", 0, 0, 0], ["Si", "2d", "1/3", "2/3", 0.4558], ["O", "2d", "1/3", "2/3", 0.7812], ["O", "6g", 0.0905, 0.2269, 0.7579], ["O", "6g", 0.155, 0.6835, 0.3197]], "relaxed_in": "r²SCAN", "starting_structure": "a calculated one from the Materials Cloud three-dimensional crystals database, as copied in the data set Massive Atomic Diversity"}, "ground_state": {"method": "r²SCAN", "program": "our DFT code", "energy_above_hull_meV_per_atom": 17, "magnetic_order": "none"}, "notes_on_the_results": {"notes": ["VASP then ran HSE06 on three of the defect's structures and on the perfect cell, with the atoms held. Those are the states that were stable in r²SCAN or might become so, with any other spin that lay lowest in PBEsol but that neither of the two could hold, and the hybrid hasn't tested any other charge. The valence-band top is the perfect cell's highest level, moved by r²SCAN's step from its k-point to the true top, and the gap of 5.6 eV is HSE06's by our DFT code.", "As the Fermi level rises through the gap, the defect's charge goes from +1 to 0, then −1. (+1/0) lies 3.89 eV above the valence-band top and 1.70 eV below the conduction-band bottom. (0/−1) lies 4.84 eV above the valence-band top and 0.75 eV below the conduction-band bottom.", "Counting from the valence-band top, the study from r²SCAN's energies, in the same gap, has (+1/0) at 4.10 eV; (0/−1) at 4.92 eV.", "At a charge of +1, it has 6 O at 1.91 Å, where Nb had 6 O at 1.98 Å. At a charge of 0, with one unpaired electron and 85% of the atoms' spin on one W, it has 6 O at 1.93 to 2.03 Å, where Nb had 6 O at 1.98 Å. At a charge of −1, with two unpaired electrons and 90% of the atoms' spin on one W, it has 6 O at 1.97 to 2.06 Å, where Nb had 6 O at 1.98 Å.", "In the study in r²SCAN, the last electron at a charge of −1 is bound hardly more deeply, if at all, than one that traps itself in the perfect crystal, which gains 0.92 eV with its self-interaction avoided. So it may belong or pass to the host, and that charge may not be stable. In such a compound of Nb, HSE06's gap may be too wide as well as too narrow, and the levels' depths err with it."], "on_the_method": {"known_error": "Twenty donors' levels were 0.13 eV from measured ones on average, but the eight deeper than 0.1 eV were 0.3 off and the worst 1.2."}}, "run_times": {"this_property": ["Our DFT code, r²SCAN single point (23 atoms, 36 k-points): 12 s on 4 vCPUs (AMD EPYC).", "Our DFT code, HSE06 single point with band energies (23 atoms, 36 k-points, bands at 5 k-points): 79 s on 16 vCPUs (AMD EPYC).", "Our DFT code, r²SCAN single point with band energies (23 atoms, 72 k-points, bands at 4 k-points): 16 s on 4 vCPUs (AMD EPYC).", "Our DFT code, r²SCAN DFPT Γ-point phonons, permittivity and Born charges with their ground state (23 atoms, 36 k-points, further k-points of its own for the field's response): 42 s on 16 vCPUs (AMD EPYC).", "pydefect, finite-size charge corrections, 12 runs: 2 to 4 s each on 4 vCPUs, summing to 30 s.", "Its runs, timed or not, include those on the perfect crystal, and the semilocal search for the defect's structures."]}}